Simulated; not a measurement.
{"formula": "InAs", "space_group": "P6_3mc", "property": "point defect", "of": {"defect": "Mg on In's site"}, "method": {"name": "HSE06 supercell at one k-point, with the atoms held where r²SCAN+rVV10 left them after a search in PBEsol, and corrected for its size", "program": "VASP 6.6.1, with our DFT code for the band gap and the permittivities, and pydefect 0.10.1 for the correction", "known_error": "Only two deep acceptors' levels were checked, which were 0.06 and 0.13 eV deeper than measured."}, "notes": ["Only the nearest neighbours are listed, so longer bonds may be left out.", "A shallow level's depth isn't the hybrid's own, since the model takes its mass and permittivity from the study in r²SCAN."], "caution": "Some of these results are doubtful; see the notes after them.", "structure": {"cell": {"a": 4.291, "c": 7.054}, "sites": [["In", "2b", "1/3", "2/3", 0], ["As", "2b", "1/3", "2/3", 0.3743]], "relaxed_in": "r²SCAN+rVV10", "starting_structure": "a calculated one from the Open Quantum Materials Database"}, "values": {"host_band_gap_eV": 0.47, "stable_charges": [0, -1], "transition_levels": [{"charges": "0/-1", "above_valence_band_eV": 0.04, "below_conduction_band_eV": 0.43, "kind": "shallow acceptor"}]}, "ground_state": {"method": "r²SCAN+rVV10", "program": "our DFT code", "energy_above_hull_meV_per_atom": 7, "magnetic_order": "none"}, "notes_on_the_results": {"notes": ["Charges from +1 to −1 were calculated, in a supercell of 48 atoms whose images lie 11.1 Å apart. There, at one mean-value k-point, away from Γ, VASP relaxed six defect structures with PBEsol, and then, with r²SCAN+rVV10, the best at each charge that the defect held. A relaxation stops, often at its first step in the second functional, once it is predicted to gain under 4 meV more in the first or 8 meV in the second, and that gain is counted. One that runs out of steps may have up to 50 meV left. The size correction (after Kumagai and Oba) uses a static permittivity of 13.1 to 14.5 by axis, from our DFT code's perturbation theory with r²SCAN. That functional gives this crystal a direct gap of only 0.21 eV, so the permittivity is a rough one, from a coarse k-mesh that avoids the points of high symmetry.", "VASP then ran HSE06 on two of the defect's structures and on the perfect cell, with the atoms held. Those are the states that were stable in r²SCAN or might become so, and the hybrid hasn't tested any other charge. The valence-band top is the perfect cell's highest level, moved by r²SCAN's step from its k-point to the true top, and the gap of 0.5 eV is HSE06's by our DFT code.", "As the Fermi level rises through the gap, the defect's charge goes from 0 to −1. (0/−1) is shallow: no deeper state of its hole was found, and a hydrogen-like model with a calculated band mass of 0.57 free-electron masses binds it by roughly 0.042 eV. No positive state was found to be stable in the gap.", "Counting from the valence-band top, the study from r²SCAN+rVV10's energies, in the same gap, has (0/−1) shallow, about 0.042 eV from the valence-band top by a hydrogen-like model.", "At a charge of −1, it has 4 As at 2.57 Å, where In had 4 As at 2.63 Å.", "In HSE06 some of the charge is in a band at a charge of 0, so that state is left out.", "These further numbers aren't settled. A state at a charge of 0 isn't counted, since some of the charge is in a band. If it is counted, then by HSE06's own states, at 0 and −1, (0/−1) lies 0.03 eV inside the valence band. The energy of so spread a hole depends on the cell. At its one k-point, the perfect crystal's highest filled level lies 0.29 eV below the valence-band top, and the hole gains up to 0.10 eV by exchange with itself.", "The remaining notes are on the crystal's structure and ground state.", "The crystal lies 7 meV per atom above another structure of this formula, a measured one (COD 1537448) in space group F-43m.", "In r²SCAN+rVV10, a gap as narrow as this crystal's is often half the real one, or less."]}, "run_times": {"this_property": ["Our DFT code, r²SCAN single point, 2 runs (4 atoms): 6 s (108 k-points) and 10 s (486 k-points) on 4 vCPUs (Intel Xeon).", "Our DFT code, r²SCAN single point with band energies, 3 runs (4 atoms): from 6 s (245 k-points, bands at 3 k-points) to 14 s (245 k-points, bands at 112 k-points) on 4 vCPUs, summing to 28 s.", "Our DFT code, HSE06 single point (4 atoms, 196 k-points): 16 s on 16 vCPUs (AMD EPYC).", "Our DFT code, HSE06 single point with band energies (4 atoms, 196 k-points, bands at 3 k-points): 43 s on 16 vCPUs (AMD EPYC).", "Our DFT code, r²SCAN DFPT permittivity and Born charges with their ground state (4 atoms, 75 k-points): 95 s on 4 vCPUs (AMD EPYC).", "Our DFT code, r²SCAN DFPT Γ-point phonons with their ground state (4 atoms, 75 k-points): 3.8 min on 4 vCPUs (AMD EPYC).", "pydefect, finite-size charge corrections, 6 runs: 2 s each on 4 vCPUs, summing to 12 s.", "Its runs, timed or not, include those on the perfect crystal, and the semilocal search for the defect's structures."]}}